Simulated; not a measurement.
{"formula": "Cs2GdTbTe4", "space_group": "P-3m1", "property": "effective masses", "method": {"name": "r²SCAN+rVV10 without spin–orbit coupling or phonons, as the bare bands' conductivity masses, averaged over each edge's carriers at 300 K", "program": "Our DFT code and BoltzTraP2 26.3.1", "known_error": "We have no test on magnets, whose masses depend strongly on the functional."}, "notes": ["A carrier's mass is the harmonic mean over directions.", "The distance to the next band is the least at one k-point, among the states within 0.1 eV of the edge.", "The masses are averaged over magnetic domains.", "Spin–orbit coupling on its heavy atoms can change the masses markedly.", "Real 4f levels, which are left out, can lie within the gap, and then take the place of a band edge.", "Spin–orbit coupling splits a degenerate valence top, and can make the holes' density-of-states mass lighter.", "The moments are held in their order, which a real crystal may have lost at 300 K. Another order, even of nearly the same energy, can halve or double a heavy mass.", "Values are capped at 50 mₑ. A heavier mass is only rough, and the interpolation's noise can make it far too light.", "The remaining notes are on the crystal's structure and ground state.", "Tb is calculated as trivalent, with its 4f electrons held in the core, so their moment and levels are left out. Its PAW file is pslibrary's, regenerated with an added f projector that was set by agreement with VASP.", "The ground state leaves out spin–orbit coupling, which may narrow its gap.", "The gap in r²SCAN+rVV10 is typically 20 to 30% too narrow, by our tests.", "r²SCAN+rVV10 can choose the wrong magnetic order, or give one to a crystal that really has none."], "structure": {"cell": {"a": 4.521, "c": 17.7}, "sites": [["Cs", "2d", "1/3", "2/3", 0.2507], ["Gd", "1a", 0, 0, 0], ["Tb", "1b", 0, 0, 0.5], ["Te", "2d", "1/3", "2/3", 0.5958], ["Te", "2d", "1/3", "2/3", 0.903]], "relaxed_in": "r²SCAN+rVV10", "starting_structure": "a calculated one from the Open Quantum Materials Database"}, "values": {"electron_mass_mₑ": 0.54, "electron_masses_by_direction_mₑ": {"in the ab plane": 0.5, "along c": 0.62}, "electron_density_of_states_mass_mₑ": 1.0, "effective_density_of_conduction_states_at_300_K_per_cm3": 2.5e+19, "distance_to_the_next_conduction_band_of_its_spin_eV": 0.01, "hole_mass_mₑ": 0.67, "hole_masses_by_direction_mₑ": {"in the ab plane": 0.45, "along c": "over 50"}, "hole_density_of_states_mass_mₑ": 1.9, "effective_density_of_valence_states_at_300_K_per_cm3": 6.5e+19, "distance_to_the_next_valence_band_of_its_spin_eV": 0.0}, "ground_state": {"method": "r²SCAN+rVV10", "program": "our DFT code", "energy_above_hull_meV_per_atom": 0, "magnetic_order_without_the_4f_moments_of_Tb": "antiferromagnetic"}, "notes_on_the_results": {"notes": ["Holes: 0.45 mₑ in the ab plane and over 1000 along c, with a harmonic mean of 0.67. Their density-of-states mass, with all bands and valleys, is 1.88 mₑ. Two bands of one spin meet at the edge, to within 5 meV.", "The magnetic cell is twice as large as the crystal's primitive cell. That folds the bands, so the next band can be the same one, brought from another wavevector."]}, "run_times": {"this_property": ["Our DFT code, r²SCAN+rVV10 single point with band energies, 7 runs (16 atoms, 96 k-points, spin-polarised): from 21 s (bands at 1 k-point) to 7.3 min (bands at 320 k-points) on 16 vCPUs, summing to 16 min.", "BoltzTraP2, band interpolation and Boltzmann transport (16 atoms, 26 bands, 712 irreducible k-points): 35 s on 4 vCPUs (AMD EPYC).", "Together these used 4.4 vCPU-hours."]}}